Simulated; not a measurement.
{"material": "amorphous As₂₉Ge₂₃S₂₄Se₂₄", "nominal_atomic_percent": {"As": 29.0, "Ge": 23.0, "S": 24.0, "Se": 24.0}, "how_its_cells_were_made": "A learned potential (a NEP) cooled 6 melts of about 100 atoms (starting temperature 1200 K) at 0.7 K/ps, under 0.3 GPa, and another, PET-MAD, annealed them. VASP, in r²SCAN+rVV10 without spin, then relaxed each glass's atoms and volume at 0 K. The melts were cooled under a load, which was chosen to bring six trial glasses near their measured densities. So fast a quench leaves more disorder than a real glass has, and the composition may really crystallise or unmix.", "cell": "Number 5 of 6. One cell's values scatter about the glass's.", "atoms_in_the_cell": {"As": 28, "Ge": 22, "S": 23, "Se": 23}, "structure": {"method": "A learned potential's quench, last relaxed in r²SCAN+rVV10 by our DFT code.", "cubic_cell_side_angstrom": 13.851, "positions_angstrom": {"As": [[3.47, 0.52, 12.51], [2.13, 12.42, 9.97], [3.42, 10.89, 0.87], [2.21, 1.89, 0.36], [11.41, 4.18, 2.59], [11.86, 7.81, 7.01], [12.67, 13.16, 7.3], [7.0, 5.35, 4.95], [8.19, 11.11, 3.12], [10.42, 6.07, 5.88], [6.09, 12.54, 2.93], [3.27, 2.23, 2.63], [13.36, 3.8, 5.57], [2.58, 6.62, 9.36], [3.23, 9.16, 5.39], [10.57, 2.08, 13.2], [13.43, 1.2, 8.72], [8.25, 7.27, 5.96], [5.35, 12.35, 9.72], [13.73, 3.27, 2.33], [13.1, 0.57, 11.14], [0.44, 12.71, 2.14], [13.82, 12.1, 11.12], [12.56, 6.36, 2.63], [11.61, 9.37, 5.0], [10.68, 7.39, 3.79], [0.56, 5.2, 3.81], [2.01, 0.76, 8.81]], "Ge": [[6.66, 12.02, 7.66], [12.96, 6.18, 11.39], [7.99, 4.5, 12.72], [0.65, 5.64, 8.11], [10.58, 8.23, 9.78], [6.21, 0.78, 9.99], [11.15, 4.3, 0.2], [11.02, 11.8, 1.12], [8.19, 1.36, 7.02], [5.95, 4.85, 1.76], [1.66, 11.13, 7.95], [12.61, 11.42, 9.12], [2.24, 3.95, 11.45], [4.28, 0.68, 5.71], [7.78, 11.25, 0.69], [7.16, 8.44, 9.34], [6.27, 0.96, 4.1], [1.59, 1.45, 11.12], [5.08, 6.81, 4.49], [5.66, 9.87, 12.09], [9.09, 2.62, 10.05], [0.04, 10.21, 2.37]], "S": [[6.18, 1.85, 7.96], [1.74, 12.32, 0.3], [6.72, 9.32, 0.12], [9.72, 2.73, 7.91], [7.2, 9.84, 7.55], [7.6, 4.21, 10.53], [6.89, 11.48, 11.12], [12.59, 13.37, 0.82], [9.59, 11.62, 13.26], [2.9, 3.96, 13.63], [13.17, 4.76, 13.13], [13.83, 6.87, 6.34], [5.37, 12.39, 5.83], [5.31, 9.04, 4.44], [7.78, 5.55, 2.82], [8.57, 8.4, 11.01], [3.51, 10.31, 12.51], [5.24, 8.32, 10.53], [12.1, 8.15, 11.65], [10.94, 3.04, 11.16], [13.78, 9.32, 4.42], [3.67, 4.67, 9.78], [0.03, 9.69, 8.42]], "Se": [[8.37, 1.98, 4.75], [1.55, 6.39, 11.57], [9.72, 6.0, 13.27], [3.25, 6.81, 5.99], [11.95, 9.63, 1.16], [10.47, 10.72, 9.64], [4.02, 5.9, 2.55], [3.34, 13.83, 3.37], [1.49, 3.73, 6.97], [5.01, 2.15, 11.55], [5.97, 5.52, 13.36], [8.81, 12.95, 7.24], [5.65, 2.39, 1.94], [8.44, 0.46, 10.69], [6.36, 13.15, 0.58], [7.36, 6.43, 8.05], [3.64, 9.92, 7.65], [0.01, 1.81, 4.24], [12.53, 5.08, 9.33], [2.01, 9.06, 1.71], [8.27, 2.41, 13.79], [9.98, 12.69, 3.02], [0.88, 12.55, 6.21]]}}, "density": {"method": "The volume that VASP's r²SCAN+rVV10 gave after the learned potential's quench.", "known_error": "It was about 4% under the measured density in 32 chalcogenide glasses and films.", "g_per_cm3": 3.9}, "thermal_conductivity": {"method": "Calculated by the harmonic theory of Allen and Feldman, in r²SCAN+rVV10 without spin, by our plane-wave PAW DFT code. That relaxed the cell's atoms again at its volume, to 0.003 eV/Å, and found its force constants by perturbation theory, at 300 eV and Γ. They were interpolated to 4×4×4 wavevectors, with the long-ranged forces of the Born charges. A mode's diffusivity sums its couplings to the others by the heat flux, and we gave that sum's delta function a Gaussian's standard deviation of 0.52 meV, which is four spacings of the lower half of the modes. The modes have Bose–Einstein statistics, and the structure is frozen at every temperature. Anharmonicity, the long free paths of sound waves, any electrons' heat and a film's interfaces are left out.", "known_error": "It usually reads low, and it failed its check on changes. For about 35 chalcogenide glasses and films at room temperature, it gave a median of about 0.75 of the measured value, and 0.6 to 1.15 for eight in ten. Most bulk selenides read about 0.7, as did Ge₂Sb₂Te₅, the best-measured film, while one laboratory's films and two Te-rich glasses mostly read high. It followed the changes among bulk Ge–Ga–Se glasses, but among like tellurides it did worse than assuming none. Other temperatures are unchecked, and many such glasses soften or crystallise below 600 K.", "at_300_k_w_per_m_k": 0.157, "along_x_y_and_z_at_300_k_w_per_m_k": [0.158, 0.127, 0.185], "by_temperature_w_per_m_k": {"100 K": 0.136, "150 K": 0.147, "200 K": 0.152, "250 K": 0.155, "300 K": 0.157, "400 K": 0.159, "500 K": 0.159, "600 K": 0.16}}, "dielectric_response": {"method": "Perturbation theory in r²SCAN+rVV10 by our DFT code, on one shifted k-point, with the ions' part from the harmonic modes at Γ. One soft mode can dominate that part in a cell.", "known_error": "These weren't checked against measurements, and defect levels in a quenched cell's gap can inflate them. In 99 chalcogenide cells the electronic constant was a median 6% above that of a method in VASP, and the static one 9%.", "electronic_dielectric_constant": 7.24, "static_dielectric_constant": 9.83, "mean_born_charges_e": {"As": 0.53, "Ge": 2.37, "S": -1.61, "Se": -1.3}}, "run_times": ["r²SCAN+rVV10 relaxation, perturbation theory with a field and Allen–Feldman sums in our DFT code (96 atoms): 874 s on 16 vCPUs (AMD EPYC)."]}